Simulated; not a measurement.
{"material": "amorphous Al₇₁Y₁₈Si₆P₅ oxide", "family": "silicate glasses and oxynitrides", "design": {"base": "Al", "second": "Si", "second_percent": 6, "third": "P", "third_percent": 5, "fourth": "Y", "fourth_percent": 18, "nitrogen": 0}, "nominal_atomic_percent": {"Al": 27.52, "O": 61.24, "P": 1.94, "Si": 2.33, "Y": 6.98}, "method": "One cell of this glass, which learned potentials quenched from the melt and DFT then relaxed. One cell's values scatter about the glass's. Springs kept the hot anions from pairing. So fast a quench leaves more disorder than a real glass has, and the composition may really crystallise or unmix. VASP then calculated the cells in r²SCAN+rVV10 at one k-point, without spin. A cell counts as relaxed if no force is over 0.15 eV/Å. A learned potential proposes how the ions follow a strain or a field, and directions in which it slides are pinned. That can leave one cell's modulus a fifth too high. The moduli are Voigt's averages, an upper bound. Neighbours are counted within 1.32 times the cation's usual distance to its three nearest anions, and their means are over the cations. The mean bond length averages each kind of bond's median. The formation energy is from the elements' crystals and molecules, whose runs had their own cutoff and k-meshes, with no correction. The electrons' responses are plain r²SCAN's. The spectrum is of independent electrons on a finer mesh, with the empty bands raised by HSE06's shift. Tauc's line is fitted where α is 30,000 to 200,000 per cm, and no gap is given where it ends well below the cells' lowest transitions. The index is at 633 nm, from ε∞ in a finite field, with that spectrum's dispersion.", "check_against_measurements": {"summary": "Against measurements on dense films and bulk glasses of oxides and oxynitrides, this method's mean error, and its root-mean-square error in a change, were: density 1% low and 5% (45 cases); Young's modulus 18% low and 21% (29 cases); index 1% high and 3% (34 cases); dielectric constant κ 3% low and 37% (76 cases); Tauc gap 13% low and 23% (31 cases, and 1 with no value). Over amorphous materials of all sorts, they were 1% high and 2% for 50 bond lengths, and 1% high and 13% for 53 coordination numbers. No formation energy or thermal conductivity was compared.", "properties": {"density": {"bar": "met", "least_change_taken_as_resolved": "12%"}, "Young's modulus": {"bar": "missed, with an error in a change of 21% (23% among films), against a bar of 11% and 64% for predicting no change", "least_change_taken_as_resolved": "26%"}, "refractive index": {"bar": "missed, with an error in a change of 4.1% among films, against a bar of 3.5% and 19% for predicting no change", "least_change_taken_as_resolved": "7%"}, "dielectric constant κ": {"bar": "missed, with an error in a change of 37% (45% among films), against a bar of 15% and 90% for predicting no change", "least_change_taken_as_resolved": "57%"}, "Tauc gap": {"bar": "missed, with an error in a change of 23%, against a bar of 9% and 39% for predicting no change", "least_change_taken_as_resolved": "26%"}, "mean bond length": {"bar": "missed, with an error in a change of 2.7% among films, against a bar of 2% and 22% for predicting no change", "least_change_taken_as_resolved": "4%"}, "mean coordination number": {"bar": "missed, with an error in a change of 13% (15% among films), against a bar of 10% and 69% for predicting no change", "least_change_taken_as_resolved": "17%"}}}, "atoms_in_the_cell": {"Al": 27, "O": 62, "P": 2, "Si": 3, "Y": 7}, "density_g_per_cm3": 3.406, "youngs_modulus_gpa": 123.354, "mean_coordination": 4.821, "mean_bond_length_angstrom": 1.905, "formation_energy_ev_per_atom": -3.267, "static_dielectric_constant": 8.187, "refractive_index": 1.693, "tauc_gap_ev": 6.015, "bulk_modulus_gpa": 88.555, "shear_modulus_gpa": 48.648, "electronic_dielectric_constant": 2.819, "hse06_gap_between_levels_at_gamma_ev": 5.405, "failures": [], "structure_from_the_learned_potential": {"cubic_cell_side_angstrom": 10.676, "positions_angstrom": {"Al": [[0.729, 9.432, 7.946], [3.566, 9.876, 6.293], [3.376, 0.944, 0.325], [8.432, 2.184, 5.685], [10.648, 5.594, 0.564], [3.902, 2.241, 3.289], [0.846, 4.684, 7.846], [4.936, 5.122, 2.019], [6.115, 2.401, 1.494], [3.877, 8.971, 9.076], [5.187, 1.685, 6.323], [7.473, 4.483, 10.658], [1.671, 1.027, 2.717], [0.543, 3.978, 2.683], [2.554, 2.407, 5.776], [1.353, 7.088, 9.178], [6.996, 6.502, 3.353], [5.928, 3.497, 4.459], [3.434, 6.988, 0.773], [8.172, 1.641, 10.115], [6.176, 7.076, 10.632], [5.555, 1.007, 9.394], [9.803, 6.724, 3.472], [2.244, 6.089, 3.701], [0.86, 1.616, 10.122], [8.852, 5.027, 5.782], [2.868, 3.932, 0.654]], "O": [[2.316, 4.039, 6.694], [3.263, 8.686, 1.436], [10.597, 7.962, 8.519], [6.336, 4.127, 1.244], [6.513, 10.111, 3.196], [9.263, 1.673, 7.186], [0.904, 1.759, 6.237], [9.911, 7.827, 4.99], [3.8, 3.618, 2.178], [9.005, 5.159, 0.005], [7.513, 3.175, 9.491], [10.141, 9.732, 6.578], [3.435, 9.366, 4.616], [7.646, 8.016, 10.572], [0.723, 10.276, 3.046], [4.358, 2.959, 5.17], [3.559, 0.971, 6.449], [8.169, 0.956, 4.378], [0.559, 0.573, 8.484], [1.581, 0.333, 0.482], [6.735, 2.783, 5.914], [0.965, 7.316, 3.247], [4.643, 5.528, 6.997], [5.992, 0.27, 5.539], [0.442, 2.933, 8.425], [5.725, 2.214, 3.218], [3.389, 0.937, 2.124], [1.614, 4.509, 3.9], [5.97, 6.728, 1.71], [9.39, 9.635, 1.236], [9.864, 1.607, 10.594], [5.303, 2.097, 8.021], [1.951, 9.434, 6.718], [0.373, 5.513, 9.376], [8.402, 7.52, 2.502], [0.362, 2.227, 2.496], [4.593, 8.893, 7.409], [5.99, 7.52, 4.417], [6.646, 5.712, 9.605], [8.135, 7.894, 7.158], [5.938, 4.995, 3.632], [10.101, 5.317, 2.394], [2.114, 8.785, 9.185], [9.185, 3.511, 5.0], [4.629, 7.716, 10.097], [3.986, 5.279, 0.338], [2.491, 2.462, 10.36], [7.168, 0.446, 9.39], [10.138, 5.299, 6.956], [2.406, 1.808, 4.134], [3.605, 6.387, 2.592], [4.128, 10.613, 9.656], [2.167, 6.13, 7.873], [7.674, 1.739, 1.187], [2.809, 6.48, 5.334], [1.783, 6.879, 0.226], [5.043, 1.799, 0.255], [7.83, 9.364, 5.199], [8.39, 5.968, 4.375], [10.125, 7.38, 0.561], [7.487, 5.356, 6.913], [1.218, 4.343, 1.039]], "P": [[0.088, 1.727, 7.498], [7.068, 10.512, 4.528]], "Si": [[9.05, 8.667, 6.088], [8.782, 8.164, 1.028], [3.061, 5.565, 6.627]], "Y": [[4.666, 8.671, 3.064], [1.146, 9.003, 4.771], [9.008, 6.413, 8.693], [1.105, 8.894, 1.141], [6.055, 7.294, 6.5], [6.125, 4.138, 8.028], [9.372, 0.878, 2.141]]}}, "structure_relaxed_by_dft": {"cubic_cell_side_angstrom": 10.666, "positions_angstrom": {"Al": [[0.725, 9.428, 7.94], [3.559, 9.869, 6.285], [3.374, 0.938, 0.323], [8.432, 2.187, 5.678], [10.633, 5.582, 0.572], [3.9, 2.24, 3.29], [0.837, 4.682, 7.848], [4.929, 5.108, 2.016], [6.114, 2.385, 1.494], [3.862, 8.958, 9.069], [5.189, 1.682, 6.315], [7.46, 4.47, 10.643], [1.676, 1.021, 2.727], [0.543, 3.972, 2.692], [2.557, 2.409, 5.774], [1.34, 7.081, 9.179], [6.984, 6.502, 3.348], [5.928, 3.495, 4.455], [3.432, 6.978, 0.772], [8.172, 1.626, 10.102], [6.166, 7.067, 10.614], [5.557, 0.99, 9.383], [9.786, 6.72, 3.471], [2.242, 6.094, 3.697], [0.866, 1.624, 10.11], [8.843, 5.028, 5.78], [2.862, 3.927, 0.651]], "O": [[2.313, 4.038, 6.689], [3.271, 8.68, 1.426], [10.577, 7.96, 8.509], [6.32, 4.111, 1.234], [6.508, 10.113, 3.19], [9.263, 1.682, 7.181], [0.912, 1.762, 6.237], [9.901, 7.815, 4.987], [3.792, 3.612, 2.173], [8.984, 5.158, 0.022], [7.509, 3.162, 9.479], [10.128, 9.734, 6.57], [3.433, 9.373, 4.604], [7.64, 7.998, 10.548], [0.723, 10.262, 3.045], [4.356, 2.96, 5.167], [3.559, 0.972, 6.445], [8.169, 0.955, 4.374], [0.558, 0.576, 8.476], [1.581, 0.337, 0.479], [6.735, 2.777, 5.904], [0.961, 7.312, 3.235], [4.637, 5.527, 6.986], [5.995, 0.268, 5.533], [0.447, 2.934, 8.42], [5.721, 2.215, 3.214], [3.39, 0.932, 2.124], [1.619, 4.512, 3.904], [5.963, 6.719, 1.7], [9.382, 9.63, 1.229], [9.86, 1.614, 10.578], [5.311, 2.082, 8.014], [1.953, 9.421, 6.718], [0.362, 5.507, 9.375], [8.387, 7.513, 2.495], [0.372, 2.225, 2.5], [4.58, 8.885, 7.403], [5.98, 7.525, 4.41], [6.637, 5.705, 9.586], [8.117, 7.889, 7.154], [5.932, 4.992, 3.624], [10.093, 5.311, 2.405], [2.1, 8.777, 9.189], [9.189, 3.515, 4.992], [4.619, 7.703, 10.08], [3.98, 5.272, 0.338], [2.497, 2.463, 10.341], [7.169, 0.422, 9.388], [10.128, 5.303, 6.948], [2.408, 1.805, 4.135], [3.602, 6.377, 2.588], [4.124, 10.596, 9.645], [2.163, 6.12, 7.881], [7.673, 1.728, 1.185], [2.786, 6.493, 5.336], [1.779, 6.863, 0.234], [5.048, 1.778, 0.254], [7.829, 9.355, 5.176], [8.371, 5.966, 4.374], [10.119, 7.368, 0.559], [7.474, 5.35, 6.903], [1.212, 4.331, 1.042]], "P": [[0.095, 1.729, 7.492], [7.067, 10.506, 4.521]], "Si": [[9.036, 8.664, 6.084], [8.774, 8.158, 1.019], [3.051, 5.568, 6.624]], "Y": [[4.669, 8.686, 3.053], [1.142, 8.987, 4.768], [8.986, 6.419, 8.7], [1.107, 8.887, 1.135], [6.044, 7.285, 6.492], [6.114, 4.128, 8.016], [9.377, 0.88, 2.14]]}}, "run_times": ["melt and quench on the learned potential PET-MAD-S 1.6 (with VASP's single points, to correct its pressure), 6 runs (98 to 103 atoms): 6,250 to 6,791 s each on 4 vCPUs (AMD EPYC).", "r²SCAN+rVV10 relaxation in VASP, 6 runs (98 to 103 atoms): 202 to 364 s each on 16 vCPUs (AMD EPYC, Intel Xeon).", "r²SCAN response to a field in VASP, 4 runs (98 to 103 atoms): 672 to 1,595 s each on 16 vCPUs (AMD EPYC, Intel Xeon).", "r²SCAN+rVV10 force constants in VASP, 4 runs (98 to 103 atoms): 550 to 657 s each on 16 vCPUs (AMD EPYC, Intel Xeon).", "r²SCAN+rVV10 elastic constants in VASP, 6 runs (98 to 103 atoms): 742 to 1,019 s each on 16 vCPUs (AMD EPYC, Intel Xeon).", "HSE06 levels in VASP, 4 runs (98 to 103 atoms): 138 to 276 s each on 16 vCPUs (AMD EPYC).", "r²SCAN optical spectrum in VASP, 4 runs (98 to 103 atoms): 459 to 659 s each on 16 vCPUs (AMD EPYC, Intel Xeon)."]}